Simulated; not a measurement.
{"material": "amorphous SiO₂/largely crystalline HfO₂ with an oxide layer of 50% Nb and 50% P", "family": "dipole layers between amorphous silica and largely crystalline hafnia", "design": {"dopant": "P", "codopant": "Nb", "share": 50}, "added_cations_1e14_per_cm2": {"Nb": 3.63, "P": 3.63}, "method": "Learned potentials made this structure. NEP89 quenched the two films, and PET-MAD relaxed them, and then, with every mass set to 25 u, melted the middle of the stack at 5000 K, held it at 3200 K for 4.5 ps, cooled it to 1400 K in 9 ps and then to 100 K, and relaxed it. r²SCAN at 500 eV (PAW, Γ point, dipole correction) then relaxed it for up to 12 steps, towards 0.12 eV/Å. Atoms tagged 0 stayed where the potentials put them, and those tagged 2 moved as one body. The undoped stacks' and crystalline oxides' values were calculated beforehand in the DFT code, with the same PAW files. A threshold shift is the vacuum step of a blank, which is the same stack with a layer of HfO₂, less this stack's. In trials with P alone, no chain of bonds joined the silica to the hafnia in 3 of 16 cells. The shift of such a cell is that of two separate faces with the oxide between them, and not of a bonded gate stack.", "check_against_measurements": "This method missed its check: for six elements, differences between mean shifts were 0.32 V off, where 0.25 was allowed and predicting no change gives 0.44. That supports a large change's direction, and not its size. The other quantities are unchecked. No measured shift was compared for Nb. No measured shift was compared for P.", "limits": "There is no silicon channel, gate metal or fixed charge, and the layer was put at the interface by hand. The potentials have no explicit long-range electrostatics. PET-MAD's energies favour large dipoles more than r²SCAN's do, so it probably exaggerates differences between layers. The slab's free faces can set its gap. The melt's height is fixed by an assumed volume for each oxide, which the added thickness mostly repeats.", "note": "This is one small glass. Its step scatters from glass to glass by 0.6 to 1.2 V, depending on the layer, so only the mean of many is a prediction. A state's shares are as the DFT code divides it among the atoms, and another division would give other shares.", "zero_of_the_shifts": "The blank only adds HfO₂ to HfO₂, which should shift nothing, yet its vacuum step lies 0.26 ± 0.05 V from that of the stack with no layer, for an unknown cause. So the zero of these shifts is unsure by about that much, and those from the blank were mostly more negative than the measured ones.", "threshold_shift_of_all_cells_V": {"mean": -0.368, "standard_error": 0.099, "cells": 125, "mean_from_the_stack_with_no_layer": -0.098}, "r2SCAN": {"vacuum_step_hafnia_less_silica_eV": -0.328, "slab_gap_eV": 2.037, "highest_filled_state_shares": {"O": 0.96, "Si": 0.01, "Hf": 0.0, "P": 0.04, "Nb": 0.0}, "lowest_empty_state_shares": {"O": 0.35, "Si": 0.03, "Hf": 0.01, "P": 0.0, "Nb": 0.61}, "threshold_shift_V": -0.939, "largest_force_left_eV_per_angstrom": 0.075, "dopants": {"Nb": {"effective_coordination_number": 4.43, "oxygen_bond_angstrom": 1.898, "share_of_its_oxygens_on_Si": 0.31, "share_of_its_oxygens_on_Hf": 0.38}, "P": {"effective_coordination_number": 3.84, "oxygen_bond_angstrom": 1.536, "share_of_its_oxygens_on_Si": 0.2, "share_of_its_oxygens_on_Hf": 0.47}}, "Si_O_Si_bridges": 44, "oxygens_on_one_Si": 8, "O_O_bonds": 0}, "structure_from_the_learned_potentials": {"cell_angstrom": [10.5, 10.5, 30.0], "elements": "O O Si O O O O O O Si Si O Si Si Si O O O Si O O O Si O O O Si Si O O Si O O O Si O Si O O Si O O O O O Si O Si O Si Si O O Si Si Si O O O O O Si O O O O Si Si O O O O Hf O O Hf Hf O O Hf O O O Hf O O O O O O O O O Hf O O O Hf Hf O O Hf O Hf O O Hf O Hf O Hf O O O Hf O Hf Hf O O O O O Hf Hf O Hf Hf Hf Hf O O O O O O Hf O O O O Hf O O O P O O Nb O P Nb O P O O Nb P O O O O O O O Nb O O O O O O", "tags": "0111101110000010111110111110000101101110001000100110001101101110110101012112212111112221121122221122211112222121211112222211211211111122112222221111111111111111111111111111", "positions_angstrom": [[4.499, 5.243, 8.021], [1.902, 2.589, 9.74], [4.561, 4.288, 11.945], [6.95, 7.285, 12.142], [0.032, 10.176, 11.534], [5.368, 9.921, 7.851], [6.519, 8.698, 14.404], [8.225, 0.346, 10.642], [8.868, 5.846, 10.933], [0.792, 3.009, 8.672], [7.914, 2.068, 6.397], [8.447, 5.785, 8.531], [2.76, 0.124, 5.657], [0.438, 2.083, 5.887], [8.782, 4.643, 9.827], [2.792, 8.955, 5.244], [8.508, 3.44, 13.209], [8.64, 8.326, 10.355], [3.206, 8.383, 10.667], [7.659, 3.706, 10.598], [6.65, 6.677, 16.184], [0.823, 3.657, 5.502], [3.128, 9.761, 13.533], [5.867, 1.028, 9.851], [6.146, 9.766, 11.889], [6.743, 1.803, 12.201], [2.008, 3.006, 11.306], [3.788, 9.513, 8.044], [1.086, 4.467, 7.953], [6.609, 2.054, 5.392], [2.963, 7.455, 6.074], [6.487, 6.62, 9.691], [4.731, 3.863, 5.767], [5.985, 4.163, 12.673], [5.008, 5.944, 9.475], [4.02, 1.155, 5.238], [9.22, 2.564, 14.382], [8.512, 9.26, 12.79], [3.512, 8.929, 12.165], [8.201, 5.135, 7.074], [9.337, 1.757, 5.644], [6.716, 5.608, 6.505], [9.806, 1.182, 13.761], [8.079, 3.522, 7.101], [2.84, 0.066, 7.276], [6.01, 0.874, 8.267], [3.731, 5.565, 12.572], [5.057, 2.26, 5.925], [9.622, 5.495, 6.303], [6.708, 0.601, 11.156], [7.275, 3.323, 12.151], [3.342, 8.028, 7.551], [1.396, 0.926, 5.197], [5.08, 5.308, 6.492], [0.487, 0.683, 12.749], [7.72, 7.014, 10.724], [7.493, 1.018, 7.588], [1.063, 2.042, 12.129], [3.536, 3.034, 11.804], [1.676, 6.366, 6.091], [4.054, 7.108, 10.11], [6.968, 8.74, 12.878], [9.905, 3.508, 9.465], [4.261, 6.503, 5.694], [3.359, 9.581, 9.617], [0.167, 7.535, 15.649], [0.707, 5.04, 6.441], [9.044, 9.608, 11.286], [0.707, 1.94, 7.469], [1.359, 4.52, 11.469], [5.08, 1.998, 7.538], [4.856, 4.651, 10.401], [9.02, 4.671, 23.264], [9.726, 1.631, 18.995], [5.477, 4.846, 21.13], [3.768, 2.084, 24.37], [7.268, 2.085, 24.372], [5.19, 4.37, 16.919], [5.517, 6.034, 24.745], [2.255, 8.773, 19.269], [3.826, 10.097, 19.252], [6.37, 5.569, 18.844], [5.572, 10.252, 21.178], [10.379, 6.816, 17.509], [0.264, 8.808, 22.988], [9.021, 3.229, 24.794], [3.768, 8.807, 22.985], [4.22, 0.411, 13.798], [0.417, 9.809, 19.189], [3.772, 6.085, 22.786], [1.818, 2.128, 20.387], [1.157, 5.659, 18.69], [7.262, 8.806, 22.987], [9.012, 9.92, 23.271], [7.266, 6.087, 22.786], [9.013, 0.785, 24.744], [2.075, 4.802, 21.054], [3.788, 6.207, 20.625], [5.516, 9.924, 23.274], [7.272, 3.557, 22.978], [2.017, 3.227, 24.788], [0.356, 0.752, 20.668], [5.555, 2.182, 20.513], [5.532, 3.536, 18.847], [8.921, 5.389, 21.155], [0.268, 6.088, 22.785], [5.52, 4.673, 23.263], [5.517, 0.788, 24.751], [0.265, 7.33, 24.374], [9.03, 10.13, 21.103], [3.766, 7.331, 24.374], [3.0, 8.664, 14.716], [9.012, 8.475, 24.799], [4.033, 7.535, 18.996], [2.091, 3.753, 19.062], [5.399, 7.435, 21.07], [7.061, 6.134, 20.694], [0.266, 2.084, 24.368], [2.016, 6.032, 24.741], [3.77, 3.556, 22.976], [2.016, 0.785, 24.741], [0.264, 0.836, 22.785], [1.999, 7.387, 20.684], [7.21, 1.127, 20.736], [7.263, 7.331, 24.375], [3.825, 4.933, 19.01], [0.334, 5.93, 20.581], [2.016, 9.919, 23.269], [8.904, 9.184, 19.242], [5.582, 8.889, 19.63], [3.679, 6.626, 16.292], [2.076, 10.175, 21.125], [3.742, 2.486, 18.903], [7.21, 10.373, 19.181], [3.774, 0.836, 22.787], [2.016, 8.474, 24.797], [3.712, 1.146, 20.516], [5.862, 1.783, 15.031], [7.264, 0.837, 22.788], [0.268, 3.557, 22.974], [5.513, 8.478, 24.803], [2.02, 4.671, 23.263], [9.016, 6.034, 24.743], [5.519, 3.231, 24.789], [9.133, 2.252, 21.208], [6.892, 1.566, 16.163], [1.759, 7.613, 10.88], [3.602, 2.78, 14.52], [7.067, 8.558, 16.272], [7.75, 3.189, 19.488], [9.223, 2.87, 19.766], [2.021, 7.298, 15.552], [1.174, 3.281, 17.253], [4.19, 1.522, 15.017], [10.481, 3.405, 15.016], [3.813, 0.835, 16.265], [5.178, 6.119, 17.28], [0.498, 4.218, 16.257], [7.294, 0.09, 16.246], [1.682, 7.964, 17.471], [9.927, 7.374, 19.434], [8.184, 2.304, 15.621], [1.508, 5.281, 15.826], [1.42, 6.728, 13.62], [5.774, 8.66, 17.521], [2.029, 6.157, 12.076], [6.463, 2.145, 17.483], [7.457, 7.929, 19.843], [8.706, 8.345, 17.286], [10.31, 3.933, 19.675], [1.65, 10.404, 13.502], [9.771, 4.966, 16.839]]}, "structure_after_r2SCAN": {"cell_angstrom": [10.5, 10.5, 30.0], "elements": "O O Si O O O O O O Si Si O Si Si Si O O O Si O O O Si O O O Si Si O O Si O O O Si O Si O O Si O O O O O Si O Si O Si Si O O Si Si Si O O O O O Si O O O O Si Si O O O O Hf O O Hf Hf O O Hf O O O Hf O O O O O O O O O Hf O O O Hf Hf O O Hf O Hf O O Hf O Hf O Hf O O O Hf O Hf Hf O O O O O Hf Hf O Hf Hf Hf Hf O O O O O O Hf O O O O Hf O O O P O O Nb O P Nb O P O O Nb P O O O O O O O Nb O O O O O O", "tags": "0111101110000010111110111110000101101110001000100110001101101110110101012112212111112221121122221122211112222121211112222211211211111122112222221111111111111111111111111111", "positions_angstrom": [[4.499, 5.243, 8.021], [1.893, 2.56, 9.732], [4.495, 4.253, 11.942], [6.849, 7.218, 12.074], [-0.068, 10.083, 11.424], [5.368, 9.921, 7.851], [6.361, 8.532, 14.348], [8.097, 0.265, 10.61], [8.818, 5.799, 10.942], [0.792, 3.009, 8.672], [7.914, 2.068, 6.397], [8.447, 5.785, 8.531], [2.76, 0.124, 5.657], [0.438, 2.083, 5.887], [8.752, 4.612, 9.823], [2.792, 8.955, 5.244], [8.422, 3.354, 13.183], [8.56, 8.257, 10.288], [3.097, 8.289, 10.607], [7.616, 3.663, 10.569], [6.362, 6.448, 16.119], [0.823, 3.657, 5.502], [2.928, 9.527, 13.538], [5.792, 1.023, 9.84], [6.018, 9.712, 11.874], [6.652, 1.759, 12.177], [1.986, 2.914, 11.322], [3.788, 9.513, 8.044], [1.086, 4.467, 7.953], [6.609, 2.054, 5.392], [2.963, 7.455, 6.074], [6.454, 6.544, 9.644], [4.731, 3.863, 5.767], [5.929, 4.132, 12.652], [4.97, 5.9, 9.478], [4.02, 1.155, 5.238], [9.064, 2.374, 14.312], [8.389, 9.175, 12.731], [3.325, 8.702, 12.162], [8.201, 5.135, 7.074], [9.337, 1.757, 5.644], [6.716, 5.608, 6.505], [9.657, 1.046, 13.599], [8.079, 3.522, 7.101], [2.84, 0.066, 7.276], [6.01, 0.874, 8.267], [3.64, 5.512, 12.557], [5.057, 2.26, 5.925], [9.622, 5.495, 6.303], [6.596, 0.544, 11.151], [7.2, 3.273, 12.118], [3.342, 8.028, 7.551], [1.396, 0.926, 5.197], [5.08, 5.308, 6.492], [0.394, 0.542, 12.673], [7.659, 6.952, 10.69], [7.493, 1.018, 7.588], [1.093, 1.861, 12.094], [3.516, 2.967, 11.812], [1.676, 6.366, 6.091], [4.025, 7.064, 10.089], [6.842, 8.655, 12.84], [9.894, 3.501, 9.456], [4.261, 6.503, 5.694], [3.328, 9.533, 9.615], [-0.08, 7.251, 15.609], [0.707, 5.04, 6.441], [8.934, 9.53, 11.234], [0.707, 1.94, 7.469], [1.308, 4.408, 11.489], [5.08, 1.998, 7.538], [4.793, 4.607, 10.396], [8.726, 4.382, 23.242], [9.444, 1.343, 18.966], [5.192, 4.564, 21.101], [3.475, 1.796, 24.348], [6.975, 1.796, 24.35], [4.878, 4.111, 16.878], [5.224, 5.745, 24.722], [1.969, 8.49, 19.266], [3.538, 9.808, 19.236], [6.093, 5.277, 18.804], [5.288, 9.97, 21.15], [10.12, 6.546, 17.492], [-0.029, 8.519, 22.966], [8.727, 2.94, 24.772], [3.474, 8.518, 22.963], [4.02, 0.18, 13.755], [0.126, 9.51, 19.18], [3.478, 5.796, 22.764], [1.546, 1.828, 20.362], [0.877, 5.382, 18.664], [6.969, 8.517, 22.964], [8.719, 9.631, 23.249], [6.972, 5.798, 22.764], [8.72, 0.496, 24.722], [1.791, 4.514, 21.024], [3.503, 5.918, 20.605], [5.222, 9.634, 23.252], [6.979, 3.268, 22.956], [1.724, 2.938, 24.765], [0.072, 0.462, 20.648], [5.286, 1.891, 20.46], [5.259, 3.244, 18.799], [8.629, 5.1, 21.124], [-0.025, 5.799, 22.762], [5.227, 4.384, 23.241], [5.223, 0.5, 24.728], [-0.029, 7.041, 24.352], [8.738, 9.838, 21.076], [3.473, 7.042, 24.352], [2.798, 8.438, 14.718], [8.719, 8.186, 24.776], [3.761, 7.247, 18.969], [1.824, 3.464, 19.058], [5.116, 7.15, 21.044], [6.773, 5.848, 20.67], [-0.027, 1.795, 24.346], [1.722, 5.742, 24.718], [3.477, 3.266, 22.954], [1.723, 0.496, 24.719], [-0.029, 0.548, 22.763], [1.715, 7.095, 20.658], [6.934, 0.835, 20.718], [6.969, 7.042, 24.353], [3.547, 4.643, 18.991], [0.04, 5.645, 20.556], [1.722, 9.63, 23.247], [8.615, 8.902, 19.218], [5.301, 8.602, 19.603], [3.41, 6.402, 16.294], [1.788, 9.882, 21.104], [3.474, 2.196, 18.88], [6.928, 10.098, 19.159], [3.48, 0.548, 22.765], [1.722, 8.185, 24.775], [3.441, 0.852, 20.495], [5.684, 1.539, 14.951], [6.97, 0.548, 22.766], [-0.025, 3.268, 22.952], [5.22, 8.189, 24.781], [1.726, 4.382, 23.241], [8.723, 5.744, 24.72], [5.225, 2.942, 24.767], [8.857, 1.964, 21.181], [6.713, 1.322, 16.088], [1.657, 7.489, 10.716], [3.378, 2.511, 14.532], [6.816, 8.307, 16.242], [7.481, 2.923, 19.466], [8.945, 2.581, 19.74], [1.771, 7.071, 15.532], [0.974, 3.041, 17.215], [4.016, 1.269, 14.991], [10.34, 3.138, 14.981], [3.714, 0.544, 16.239], [4.912, 5.85, 17.251], [0.312, 3.976, 16.212], [7.098, -0.148, 16.23], [1.406, 7.691, 17.452], [9.644, 7.084, 19.413], [8.007, 2.037, 15.508], [1.308, 5.037, 15.754], [1.238, 6.609, 13.532], [5.531, 8.415, 17.497], [1.942, 6.096, 12.017], [6.286, 1.951, 17.385], [7.175, 7.634, 19.809], [8.444, 8.065, 17.257], [10.037, 3.639, 19.656], [1.447, 10.164, 13.477], [9.561, 4.697, 16.765]]}, "run_times": ["melt and quench of 2 cells with the learned potential PET-MAD, 64 runs (172 atoms): 2,159 to 6,848 s each on 4 vCPUs (AMD EPYC, Intel Xeon).", "r²SCAN relaxation, 127 runs (172 atoms): 137 to 785 s each on 16 vCPUs (AMD EPYC, Intel Xeon).", "HSE06 single point, 4 runs (172 atoms): 536 to 922 s each on 16 vCPUs (AMD EPYC, Intel Xeon)."]}